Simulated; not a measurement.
{"series": "A film of a polar (Pca2₁) fluorite-type crystal (001), 8 cation planes thick, at the polar bulk's lattice, between Ti-ended TiN(111) electrodes", "what_changes": "the film", "about": "These values are gathered from the members' own records, and the series may have further members that aren't given here. A pair of members is compared in the methods that have both. The methods disagree on it if two put it in opposite orders, each by more than any stated margin, and it's otherwise too close to tell if one is within that margin. Signs are counted likewise. A percentage is null where the mean size is within the margin. Agreement between methods doesn't show that they're right.", "quantities": [{"quantity": "the electron barrier at the top electrode, with the polarisation pointing towards it, with HSE06's band edges, in eV", "methods_and_checks": ["Each is a shorted, periodic stack at 0 K, relaxed in r²SCAN+rVV10 in VASP from one domain, with interfaces that the learned potential PET-MAD proposed. The other methods are single points on that structure. The electrodes are strained onto the film, by amounts and in cells that can differ between members. An alloy is one ordered arrangement. A stack with an electrode of pure Fe, Co or Ni has collinear spin, and any other has no spin, even if it's magnetic. A barrier is the distance from the Fermi level to the film's band edge, extrapolated to its outermost cations along the straight line of the electrostatic potential at its middle's atoms, whose slope is the field. In a polar (001) fluorite that line is fitted with a tail from each face, which falls to 31% a plane, so its field is the one that the middle would have without the faces' distortions. The values with HSE06's edges are r²SCAN+rVV10's, moved by HSE06's shift of the edge in the film's bulk, so for one bulk their changes are r²SCAN+rVV10's own. These ideal interfaces miss our marks against measured ones, which are rough, oxidised and full of defects. Our 52 barriers with HSE06's edges are a mean of 0.6 eV (28%) off, counting three that we couldn't calculate as wholly wrong, and their changes between electrodes 0.47 eV (94%), with 71% of signs right. In GaN the Fermi level always came out too near the valence band, by up to 1.2 eV. In our own tests, HSE06 in the whole stack differed from its edges alone by a mean of 0.15 eV, and by up to 0.7 (25%). An electrode twice as thick moved two stacks' barriers by up to 0.07 eV (3%), and Quantum ESPRESSO matched VASP's PBEsol barriers to a mean of 0.01 eV (under 1%). Faces of nearly the same energy can have very different barriers, and the search can miss a lower one. Between HfO₂, Hf₀.₅Zr₀.₅O₂ and ZrO₂ on one electrode, beyond the usual shift between those films, 30% of the barriers differed by over 0.25 eV (14% of their mean), and the worst by 2.5 eV, which can reverse the change on switching. So such a difference may come from the face that was found, and not from the film or electrode."], "members": [{"member": "HfO₂", "note": "Its cell has 79 Å², with an electrode strained by up to 1%.", "HSE06's edges on r²SCAN+rVV10's line-up": 1.69}, {"member": "Hf₀.₅Zr₀.₅O₂", "note": "Its cell has 79 Å², with an electrode strained by up to 1%. The film is reconstructed at the face that the polarisation points towards, which can move a barrier by several tenths of an eV.", "HSE06's edges on r²SCAN+rVV10's line-up": 0.81}, {"member": "ZrO₂", "note": "Its cell has 80 Å², with an electrode strained by up to 2%. The film is reconstructed at the face that the polarisation points towards, which can move a barrier by several tenths of an eV. It has doubts on spin, carriers that may spill into the film in r²SCAN+rVV10 and a barrier that electrons in the film probably pin.", "HSE06's edges on r²SCAN+rVV10's line-up": 0.67}]}, {"quantity": "the electron barrier at the top electrode, with the polarisation pointing towards it, in eV", "methods_and_checks": ["Each is a shorted, periodic stack at 0 K, relaxed in r²SCAN+rVV10 in VASP from one domain, with interfaces that the learned potential PET-MAD proposed. The other methods are single points on that structure. The electrodes are strained onto the film, by amounts and in cells that can differ between members. An alloy is one ordered arrangement. A stack with an electrode of pure Fe, Co or Ni has collinear spin, and any other has no spin, even if it's magnetic. A barrier is the distance from the Fermi level to the film's band edge, extrapolated to its outermost cations along the straight line of the electrostatic potential at its middle's atoms, whose slope is the field. In a polar (001) fluorite that line is fitted with a tail from each face, which falls to 31% a plane, so its field is the one that the middle would have without the faces' distortions. These ideal interfaces miss our marks against measured ones, which are rough, oxidised and full of defects. Our 52 barriers with HSE06's edges are a mean of 0.6 eV (28%) off, counting three that we couldn't calculate as wholly wrong, and their changes between electrodes 0.47 eV (94%), with 71% of signs right. In GaN the Fermi level always came out too near the valence band, by up to 1.2 eV. In our own tests, HSE06 in the whole stack differed from its edges alone by a mean of 0.15 eV, and by up to 0.7 (25%). An electrode twice as thick moved two stacks' barriers by up to 0.07 eV (3%), and Quantum ESPRESSO matched VASP's PBEsol barriers to a mean of 0.01 eV (under 1%). Faces of nearly the same energy can have very different barriers, and the search can miss a lower one. Between HfO₂, Hf₀.₅Zr₀.₅O₂ and ZrO₂ on one electrode, beyond the usual shift between those films, 30% of the barriers differed by over 0.25 eV (14% of their mean), and the worst by 2.5 eV, which can reverse the change on switching. So such a difference may come from the face that was found, and not from the film or electrode."], "members": [{"member": "HfO₂", "note": "Its cell has 79 Å², with an electrode strained by up to 1%.", "r²SCAN+rVV10": 1.26, "PBEsol": 1.1, "LDA": 1.04, "RPBE": 1.19, "TASK": 1.64}, {"member": "Hf₀.₅Zr₀.₅O₂", "note": "Its cell has 79 Å², with an electrode strained by up to 1%. The film is reconstructed at the face that the polarisation points towards, which can move a barrier by several tenths of an eV.", "r²SCAN+rVV10": 0.39, "PBEsol": 0.31, "LDA": 0.3, "RPBE": 0.32, "TASK": 0.51}, {"member": "ZrO₂", "note": "Its cell has 80 Å², with an electrode strained by up to 2%. The film is reconstructed at the face that the polarisation points towards, which can move a barrier by several tenths of an eV. It has doubts on spin, carriers that may spill into the film in r²SCAN+rVV10 and a barrier that electrons in the film probably pin.", "r²SCAN+rVV10": 0.26, "PBEsol": 0.26, "LDA": 0.26, "RPBE": 0.23, "TASK": 0.19}], "agreement": {"margin": 0.05, "all methods": {"on_each_member's_sign": {"agree": 3, "disagree": 0}, "on_each_pair's_order": {"agree": 2, "disagree": 0, "too_close_to_tell": 1}}, "PBEsol against r²SCAN+rVV10": {"on_each_member's_sign": {"agree": 3, "disagree": 0}, "on_each_pair's_order": {"agree": 2, "disagree": 0, "too_close_to_tell": 1}, "mean_difference": -0.08, "mean_absolute_difference_as_percent_of_the_mean_size": 12.6, "mean_absolute_difference_in_changes_between_members_as_percent_of_their_mean_size": 16.0}, "LDA against r²SCAN+rVV10": {"on_each_member's_sign": {"agree": 3, "disagree": 0}, "on_each_pair's_order": {"agree": 2, "disagree": 0, "too_close_to_tell": 1}, "mean_difference": -0.103, "mean_absolute_difference_as_percent_of_the_mean_size": 16.2, "mean_absolute_difference_in_changes_between_members_as_percent_of_their_mean_size": 22.0}, "RPBE against r²SCAN+rVV10": {"on_each_member's_sign": {"agree": 3, "disagree": 0}, "on_each_pair's_order": {"agree": 3, "disagree": 0}, "mean_difference": -0.0567, "mean_absolute_difference_as_percent_of_the_mean_size": 8.9, "mean_absolute_difference_in_changes_between_members_as_percent_of_their_mean_size": 4.0}, "TASK against r²SCAN+rVV10": {"on_each_member's_sign": {"agree": 3, "disagree": 0}, "on_each_pair's_order": {"agree": 3, "disagree": 0}, "mean_difference": 0.143, "mean_absolute_difference_as_percent_of_the_mean_size": 29.8, "mean_absolute_difference_in_changes_between_members_as_percent_of_their_mean_size": 45.0}}}, {"quantity": "the electron barrier at the top electrode, with the polarisation pointing away from it, with HSE06's band edges, in eV", "methods_and_checks": ["Each is a shorted, periodic stack at 0 K, relaxed in r²SCAN+rVV10 in VASP from one domain, with interfaces that the learned potential PET-MAD proposed. The other methods are single points on that structure. The electrodes are strained onto the film, by amounts and in cells that can differ between members. An alloy is one ordered arrangement. A stack with an electrode of pure Fe, Co or Ni has collinear spin, and any other has no spin, even if it's magnetic. A barrier is the distance from the Fermi level to the film's band edge, extrapolated to its outermost cations along the straight line of the electrostatic potential at its middle's atoms, whose slope is the field. In a polar (001) fluorite that line is fitted with a tail from each face, which falls to 31% a plane, so its field is the one that the middle would have without the faces' distortions. The values with HSE06's edges are r²SCAN+rVV10's, moved by HSE06's shift of the edge in the film's bulk, so for one bulk their changes are r²SCAN+rVV10's own. These ideal interfaces miss our marks against measured ones, which are rough, oxidised and full of defects. Our 52 barriers with HSE06's edges are a mean of 0.6 eV (28%) off, counting three that we couldn't calculate as wholly wrong, and their changes between electrodes 0.47 eV (94%), with 71% of signs right. In GaN the Fermi level always came out too near the valence band, by up to 1.2 eV. In our own tests, HSE06 in the whole stack differed from its edges alone by a mean of 0.15 eV, and by up to 0.7 (25%). An electrode twice as thick moved two stacks' barriers by up to 0.07 eV (3%), and Quantum ESPRESSO matched VASP's PBEsol barriers to a mean of 0.01 eV (under 1%). Faces of nearly the same energy can have very different barriers, and the search can miss a lower one. Between HfO₂, Hf₀.₅Zr₀.₅O₂ and ZrO₂ on one electrode, beyond the usual shift between those films, 30% of the barriers differed by over 0.25 eV (14% of their mean), and the worst by 2.5 eV, which can reverse the change on switching. So such a difference may come from the face that was found, and not from the film or electrode."], "members": [{"member": "HfO₂", "note": "Its cell has 79 Å², with an electrode strained by up to 1%.", "HSE06's edges on r²SCAN+rVV10's line-up": 1.57}, {"member": "Hf₀.₅Zr₀.₅O₂", "note": "Its cell has 79 Å², with an electrode strained by up to 1%. The film is reconstructed at the face that the polarisation points towards, which can move a barrier by several tenths of an eV.", "HSE06's edges on r²SCAN+rVV10's line-up": 1.35}, {"member": "ZrO₂", "note": "Its cell has 80 Å², with an electrode strained by up to 2%. The film is reconstructed at the face that the polarisation points towards, which can move a barrier by several tenths of an eV. It has doubts on spin, carriers that may spill into the film in r²SCAN+rVV10 and a barrier that electrons in the film probably pin.", "HSE06's edges on r²SCAN+rVV10's line-up": 1.24}]}, {"quantity": "the electron barrier at the top electrode, with the polarisation pointing away from it, in eV", "methods_and_checks": ["Each is a shorted, periodic stack at 0 K, relaxed in r²SCAN+rVV10 in VASP from one domain, with interfaces that the learned potential PET-MAD proposed. The other methods are single points on that structure. The electrodes are strained onto the film, by amounts and in cells that can differ between members. An alloy is one ordered arrangement. A stack with an electrode of pure Fe, Co or Ni has collinear spin, and any other has no spin, even if it's magnetic. A barrier is the distance from the Fermi level to the film's band edge, extrapolated to its outermost cations along the straight line of the electrostatic potential at its middle's atoms, whose slope is the field. In a polar (001) fluorite that line is fitted with a tail from each face, which falls to 31% a plane, so its field is the one that the middle would have without the faces' distortions. These ideal interfaces miss our marks against measured ones, which are rough, oxidised and full of defects. Our 52 barriers with HSE06's edges are a mean of 0.6 eV (28%) off, counting three that we couldn't calculate as wholly wrong, and their changes between electrodes 0.47 eV (94%), with 71% of signs right. In GaN the Fermi level always came out too near the valence band, by up to 1.2 eV. In our own tests, HSE06 in the whole stack differed from its edges alone by a mean of 0.15 eV, and by up to 0.7 (25%). An electrode twice as thick moved two stacks' barriers by up to 0.07 eV (3%), and Quantum ESPRESSO matched VASP's PBEsol barriers to a mean of 0.01 eV (under 1%). Faces of nearly the same energy can have very different barriers, and the search can miss a lower one. Between HfO₂, Hf₀.₅Zr₀.₅O₂ and ZrO₂ on one electrode, beyond the usual shift between those films, 30% of the barriers differed by over 0.25 eV (14% of their mean), and the worst by 2.5 eV, which can reverse the change on switching. So such a difference may come from the face that was found, and not from the film or electrode."], "members": [{"member": "HfO₂", "note": "Its cell has 79 Å², with an electrode strained by up to 1%.", "r²SCAN+rVV10": 1.14, "PBEsol": 0.97, "LDA": 0.9, "RPBE": 1.06, "TASK": 1.53}, {"member": "Hf₀.₅Zr₀.₅O₂", "note": "Its cell has 79 Å², with an electrode strained by up to 1%. The film is reconstructed at the face that the polarisation points towards, which can move a barrier by several tenths of an eV.", "r²SCAN+rVV10": 0.93, "PBEsol": 0.78, "LDA": 0.76, "RPBE": 0.82, "TASK": 1.14}, {"member": "ZrO₂", "note": "Its cell has 80 Å², with an electrode strained by up to 2%. The film is reconstructed at the face that the polarisation points towards, which can move a barrier by several tenths of an eV. It has doubts on spin, carriers that may spill into the film in r²SCAN+rVV10 and a barrier that electrons in the film probably pin.", "r²SCAN+rVV10": 0.83, "PBEsol": 0.7, "LDA": 0.68, "RPBE": 0.72, "TASK": 0.99}], "agreement": {"margin": 0.05, "all methods": {"on_each_member's_sign": {"agree": 3, "disagree": 0}, "on_each_pair's_order": {"agree": 3, "disagree": 0}}, "PBEsol against r²SCAN+rVV10": {"on_each_member's_sign": {"agree": 3, "disagree": 0}, "on_each_pair's_order": {"agree": 3, "disagree": 0}, "mean_difference": -0.15, "mean_absolute_difference_as_percent_of_the_mean_size": 15.5, "mean_absolute_difference_in_changes_between_members_as_percent_of_their_mean_size": 12.9}, "LDA against r²SCAN+rVV10": {"on_each_member's_sign": {"agree": 3, "disagree": 0}, "on_each_pair's_order": {"agree": 3, "disagree": 0}, "mean_difference": -0.187, "mean_absolute_difference_as_percent_of_the_mean_size": 19.3, "mean_absolute_difference_in_changes_between_members_as_percent_of_their_mean_size": 29.0}, "RPBE against r²SCAN+rVV10": {"on_each_member's_sign": {"agree": 3, "disagree": 0}, "on_each_pair's_order": {"agree": 3, "disagree": 0}, "mean_difference": -0.1, "mean_absolute_difference_as_percent_of_the_mean_size": 10.3, "mean_absolute_difference_in_changes_between_members_as_percent_of_their_mean_size": 9.7}, "TASK against r²SCAN+rVV10": {"on_each_member's_sign": {"agree": 3, "disagree": 0}, "on_each_pair's_order": {"agree": 3, "disagree": 0}, "mean_difference": 0.253, "mean_absolute_difference_as_percent_of_the_mean_size": 26.2, "mean_absolute_difference_in_changes_between_members_as_percent_of_their_mean_size": 74.2}}}, {"quantity": "the upward polarisation in the film's middle, as a share of the bulk's at the same strain, after relaxing from the upward state", "methods_and_checks": ["Each is a shorted, periodic stack at 0 K, relaxed in r²SCAN+rVV10 in VASP from one domain, with interfaces that the learned potential PET-MAD proposed. The other methods are single points on that structure. The electrodes are strained onto the film, by amounts and in cells that can differ between members. An alloy is one ordered arrangement. A stack with an electrode of pure Fe, Co or Ni has collinear spin, and any other has no spin, even if it's magnetic. The barriers' changes on switching also miss our mark. Eight are a mean of 0.7 eV (130%) from measured ones, which is worse than guessing no change. SrRuO₃'s screening length on BaTiO₃ is 2.1 and 3.4 times two measured ones. An electrode twice as thick moved two stacks' changes by 0.05 eV (14 and 10%). Faces of nearly the same energy can have very different barriers, and the search can miss a lower one. Between HfO₂, Hf₀.₅Zr₀.₅O₂ and ZrO₂ on one electrode, beyond the usual shift between those films, 30% of the barriers differed by over 0.25 eV (14% of their mean), and the worst by 2.5 eV, which can reverse the change on switching. So such a difference may come from the face that was found, and not from the film or electrode."], "members": [{"member": "HfO₂", "note": "Its cell has 79 Å², with an electrode strained by up to 1%.", "r²SCAN+rVV10": 1.01}, {"member": "Hf₀.₅Zr₀.₅O₂", "note": "Its cell has 79 Å², with an electrode strained by up to 1%. The film is reconstructed at the face that the polarisation points towards, which can move a barrier by several tenths of an eV.", "r²SCAN+rVV10": 0.9}, {"member": "ZrO₂", "note": "Its cell has 80 Å², with an electrode strained by up to 2%. The film is reconstructed at the face that the polarisation points towards, which can move a barrier by several tenths of an eV. It has doubts on spin, carriers that may spill into the film in r²SCAN+rVV10 and a barrier that electrons in the film probably pin.", "r²SCAN+rVV10": 0.85}]}, {"quantity": "the top electrode's electron barrier with the polarisation pointing away from it, less that with it pointing towards it, in eV", "methods_and_checks": ["Each is a shorted, periodic stack at 0 K, relaxed in r²SCAN+rVV10 in VASP from one domain, with interfaces that the learned potential PET-MAD proposed. The other methods are single points on that structure. The electrodes are strained onto the film, by amounts and in cells that can differ between members. An alloy is one ordered arrangement. A stack with an electrode of pure Fe, Co or Ni has collinear spin, and any other has no spin, even if it's magnetic. A barrier is the distance from the Fermi level to the film's band edge, extrapolated to its outermost cations along the straight line of the electrostatic potential at its middle's atoms, whose slope is the field. In a polar (001) fluorite that line is fitted with a tail from each face, which falls to 31% a plane, so its field is the one that the middle would have without the faces' distortions. A cubic electrode on a perovskite starts from one registry in both polarities, and otherwise each polarity has its own lowest interfaces. A change in their bonding can outweigh the imperfect screening, and reverse the sign. The barriers' changes on switching also miss our mark. Eight are a mean of 0.7 eV (130%) from measured ones, which is worse than guessing no change. SrRuO₃'s screening length on BaTiO₃ is 2.1 and 3.4 times two measured ones. An electrode twice as thick moved two stacks' changes by 0.05 eV (14 and 10%). Faces of nearly the same energy can have very different barriers, and the search can miss a lower one. Between HfO₂, Hf₀.₅Zr₀.₅O₂ and ZrO₂ on one electrode, beyond the usual shift between those films, 30% of the barriers differed by over 0.25 eV (14% of their mean), and the worst by 2.5 eV, which can reverse the change on switching. So such a difference may come from the face that was found, and not from the film or electrode."], "members": [{"member": "HfO₂", "note": "Its cell has 79 Å², with an electrode strained by up to 1%.", "r²SCAN+rVV10": -0.12, "PBEsol": -0.14, "LDA": -0.14, "RPBE": -0.13, "TASK": -0.11}, {"member": "Hf₀.₅Zr₀.₅O₂", "note": "Its cell has 79 Å², with an electrode strained by up to 1%. The film is reconstructed at the face that the polarisation points towards, which can move a barrier by several tenths of an eV.", "r²SCAN+rVV10": 0.54, "PBEsol": 0.47, "LDA": 0.46, "RPBE": 0.5, "TASK": 0.64}, {"member": "ZrO₂", "note": "Its cell has 80 Å², with an electrode strained by up to 2%. The film is reconstructed at the face that the polarisation points towards, which can move a barrier by several tenths of an eV. It has doubts on spin, carriers that may spill into the film in r²SCAN+rVV10 and a barrier that electrons in the film probably pin.", "r²SCAN+rVV10": 0.58, "PBEsol": 0.44, "LDA": 0.42, "RPBE": 0.49, "TASK": 0.8}], "agreement": {"margin": 0.05, "all methods": {"on_each_member's_sign": {"agree": 3, "disagree": 0}, "on_each_pair's_order": {"agree": 2, "disagree": 0, "too_close_to_tell": 1}}, "PBEsol against r²SCAN+rVV10": {"on_each_member's_sign": {"agree": 3, "disagree": 0}, "on_each_pair's_order": {"agree": 2, "disagree": 0, "too_close_to_tell": 1}, "mean_difference": -0.0767, "mean_absolute_difference_as_percent_of_the_mean_size": 18.5, "mean_absolute_difference_in_changes_between_members_as_percent_of_their_mean_size": 17.1}, "LDA against r²SCAN+rVV10": {"on_each_member's_sign": {"agree": 3, "disagree": 0}, "on_each_pair's_order": {"agree": 2, "disagree": 0, "too_close_to_tell": 1}, "mean_difference": -0.0867, "mean_absolute_difference_as_percent_of_the_mean_size": 21.0, "mean_absolute_difference_in_changes_between_members_as_percent_of_their_mean_size": 20.0}, "RPBE against r²SCAN+rVV10": {"on_each_member's_sign": {"agree": 3, "disagree": 0}, "on_each_pair's_order": {"agree": 2, "disagree": 0, "too_close_to_tell": 1}, "mean_difference": -0.0467, "mean_absolute_difference_as_percent_of_the_mean_size": 11.3, "mean_absolute_difference_in_changes_between_members_as_percent_of_their_mean_size": 11.4}, "TASK against r²SCAN+rVV10": {"on_each_member's_sign": {"agree": 3, "disagree": 0}, "on_each_pair's_order": {"agree": 2, "disagree": 0, "too_close_to_tell": 1}, "mean_difference": 0.11, "mean_absolute_difference_as_percent_of_the_mean_size": 26.6, "mean_absolute_difference_in_changes_between_members_as_percent_of_their_mean_size": 30.0}}}, {"quantity": "the top electrode's effective screening length, in Å", "methods_and_checks": ["Each is a shorted, periodic stack at 0 K, relaxed in r²SCAN+rVV10 in VASP from one domain, with interfaces that the learned potential PET-MAD proposed. The other methods are single points on that structure. The electrodes are strained onto the film, by amounts and in cells that can differ between members. An alloy is one ordered arrangement. A stack with an electrode of pure Fe, Co or Ni has collinear spin, and any other has no spin, even if it's magnetic. A barrier is the distance from the Fermi level to the film's band edge, extrapolated to its outermost cations along the straight line of the electrostatic potential at its middle's atoms, whose slope is the field. In a polar (001) fluorite that line is fitted with a tail from each face, which falls to 31% a plane, so its field is the one that the middle would have without the faces' distortions. The effective screening length is ε₀ times the barrier's change on switching, over the displacement field's. A cubic electrode on a perovskite starts from one registry in both polarities, and otherwise each polarity has its own lowest interfaces. A change in their bonding can outweigh the imperfect screening, and reverse the sign. The barriers' changes on switching also miss our mark. Eight are a mean of 0.7 eV (130%) from measured ones, which is worse than guessing no change. SrRuO₃'s screening length on BaTiO₃ is 2.1 and 3.4 times two measured ones. An electrode twice as thick moved two stacks' changes by 0.05 eV (14 and 10%). Faces of nearly the same energy can have very different barriers, and the search can miss a lower one. Between HfO₂, Hf₀.₅Zr₀.₅O₂ and ZrO₂ on one electrode, beyond the usual shift between those films, 30% of the barriers differed by over 0.25 eV (14% of their mean), and the worst by 2.5 eV, which can reverse the change on switching. So such a difference may come from the face that was found, and not from the film or electrode."], "members": [{"member": "HfO₂", "note": "Its cell has 79 Å², with an electrode strained by up to 1%.", "r²SCAN+rVV10": -0.01}, {"member": "Hf₀.₅Zr₀.₅O₂", "note": "Its cell has 79 Å², with an electrode strained by up to 1%. The film is reconstructed at the face that the polarisation points towards, which can move a barrier by several tenths of an eV.", "r²SCAN+rVV10": 0.05}, {"member": "ZrO₂", "note": "Its cell has 80 Å², with an electrode strained by up to 2%. The film is reconstructed at the face that the polarisation points towards, which can move a barrier by several tenths of an eV. It has doubts on spin, carriers that may spill into the film in r²SCAN+rVV10 and a barrier that electrons in the film probably pin.", "r²SCAN+rVV10": 0.057}]}, {"quantity": "the field along the polarisation, in MV/cm", "methods_and_checks": ["Each is a shorted, periodic stack at 0 K, relaxed in r²SCAN+rVV10 in VASP from one domain, with interfaces that the learned potential PET-MAD proposed. The other methods are single points on that structure. The electrodes are strained onto the film, by amounts and in cells that can differ between members. An alloy is one ordered arrangement. A stack with an electrode of pure Fe, Co or Ni has collinear spin, and any other has no spin, even if it's magnetic. A barrier is the distance from the Fermi level to the film's band edge, extrapolated to its outermost cations along the straight line of the electrostatic potential at its middle's atoms, whose slope is the field. In a polar (001) fluorite that line is fitted with a tail from each face, which falls to 31% a plane, so its field is the one that the middle would have without the faces' distortions. A cubic electrode on a perovskite starts from one registry in both polarities, and otherwise each polarity has its own lowest interfaces. A change in their bonding can outweigh the imperfect screening, and reverse the sign. The barriers' changes on switching also miss our mark. Eight are a mean of 0.7 eV (130%) from measured ones, which is worse than guessing no change. SrRuO₃'s screening length on BaTiO₃ is 2.1 and 3.4 times two measured ones. An electrode twice as thick moved two stacks' changes by 0.05 eV (14 and 10%). Faces of nearly the same energy can have very different barriers, and the search can miss a lower one. Between HfO₂, Hf₀.₅Zr₀.₅O₂ and ZrO₂ on one electrode, beyond the usual shift between those films, 30% of the barriers differed by over 0.25 eV (14% of their mean), and the worst by 2.5 eV, which can reverse the change on switching. So such a difference may come from the face that was found, and not from the film or electrode."], "members": [{"member": "HfO₂", "note": "Its cell has 79 Å², with an electrode strained by up to 1%.", "r²SCAN+rVV10": 0.69, "PBEsol": 0.77, "LDA": 0.8, "RPBE": 0.75, "TASK": 0.62}, {"member": "Hf₀.₅Zr₀.₅O₂", "note": "Its cell has 79 Å², with an electrode strained by up to 1%. The film is reconstructed at the face that the polarisation points towards, which can move a barrier by several tenths of an eV.", "r²SCAN+rVV10": -3.09, "PBEsol": -2.68, "LDA": -2.63, "RPBE": -2.86, "TASK": -3.66}, {"member": "ZrO₂", "note": "Its cell has 80 Å², with an electrode strained by up to 2%. The film is reconstructed at the face that the polarisation points towards, which can move a barrier by several tenths of an eV. It has doubts on spin, carriers that may spill into the film in r²SCAN+rVV10 and a barrier that electrons in the film probably pin.", "r²SCAN+rVV10": -3.28, "PBEsol": -2.51, "LDA": -2.41, "RPBE": -2.81, "TASK": -4.58}], "agreement": {"margin": 0.3, "all methods": {"on_each_member's_sign": {"agree": 3, "disagree": 0}, "on_each_pair's_order": {"agree": 2, "disagree": 0, "too_close_to_tell": 1}}, "PBEsol against r²SCAN+rVV10": {"on_each_member's_sign": {"agree": 3, "disagree": 0}, "on_each_pair's_order": {"agree": 2, "disagree": 0, "too_close_to_tell": 1}, "mean_difference": 0.42, "mean_absolute_difference_as_percent_of_the_mean_size": 17.8, "mean_absolute_difference_in_changes_between_members_as_percent_of_their_mean_size": 17.4}, "LDA against r²SCAN+rVV10": {"on_each_member's_sign": {"agree": 3, "disagree": 0}, "on_each_pair's_order": {"agree": 2, "disagree": 0, "too_close_to_tell": 1}, "mean_difference": 0.48, "mean_absolute_difference_as_percent_of_the_mean_size": 20.4, "mean_absolute_difference_in_changes_between_members_as_percent_of_their_mean_size": 19.1}, "RPBE against r²SCAN+rVV10": {"on_each_member's_sign": {"agree": 3, "disagree": 0}, "on_each_pair's_order": {"agree": 2, "disagree": 0, "too_close_to_tell": 1}, "mean_difference": 0.253, "mean_absolute_difference_as_percent_of_the_mean_size": 10.8, "mean_absolute_difference_in_changes_between_members_as_percent_of_their_mean_size": 10.3}, "TASK against r²SCAN+rVV10": {"on_each_member's_sign": {"agree": 3, "disagree": 0}, "on_each_pair's_order": {"agree": 2, "disagree": 0, "too_close_to_tell": 1}, "mean_difference": -0.647, "mean_absolute_difference_as_percent_of_the_mean_size": 27.5, "mean_absolute_difference_in_changes_between_members_as_percent_of_their_mean_size": 31.0}}}]}